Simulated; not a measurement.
{"formula": "Ba2PuHfN4", "space_group": "P4mm", "property": "magnetic ordering temperature, exchange couplings and magnons", "method": {"name": "r²SCAN linear response, with a classical Monte Carlo", "program": "The DFT code and UppASD 6.0.2", "known_error": "Our tests had too few crystals with such spins to give its error."}, "notes": ["These values belong to the calculated collinear order, which may well not be the real one, and another order would have others.", "The spins are turned slightly, with all the electrons free to relax, and the energy is mapped on E = −Σ J e·e over pairs of unit vectors, so a positive J favours parallel spins.", "The response is on a k-mesh of 96 points, with 172 empty bands and a smearing of 0.05 eV.", "The Curie–Weiss temperature is much rougher than an ordering temperature, and can have the wrong sign where couplings compete.", "With the same couplings, quantum spins S would have mean-field and Curie–Weiss temperatures (S + 1)/S times as large as these classical ones.", "An element's sites are numbered as they come in the structure.", "The remaining notes are on the crystal's structure and ground state.", "A partly filled 5f shell has several states in r²SCAN, and a calculation can end in one that is up to 0.1 eV per atom above the lowest, with another gap and another ranking of the magnetic orders.", "r²SCAN puts the filled 5f levels of plutonium too high and the empty ones too low, so the real gap may be much wider than r²SCAN's.", "r²SCAN can choose the wrong magnetic order, or give one to a crystal that really has none."], "caution": "Some of these results are doubtful; see the notes after them.", "values": {"curie_temperature_K": null}, "structure": {"cell": {"a": 4.199, "c": 8.66}, "sites": [["Ba", "1a", 0, 0, 0], ["Ba", "1b", 0.5, 0.5, 0.2999], ["Pu", "1a", 0, 0, 0.5788], ["Hf", "1b", 0.5, 0.5, 0.767], ["N", "1a", 0, 0, 0.3356], ["N", "1b", 0.5, 0.5, 0.9954], ["N", "2c", 0.5, 0, 0.6931]], "relaxed_in": "r²SCAN", "starting_structure": "a calculated one from the Open Quantum Materials Database"}, "ground_state": {"method": "r²SCAN", "program": "dft", "energy_above_hull_meV_per_atom": 25, "magnetic_order": "ferromagnetic", "kind_of_order_is_decided_in_this_method": false}, "notes_on_the_results": {"notes": ["Because of the f moments of Pu, none of the figures below is given as a value.", "In this calculation it is an insulator, with a gap of 0.27 eV. That is judged on a k-mesh, between whose points so narrow a gap may close. Its spins are Pu 3.99 μB, with what they induce around them. The moment on N1 (0.17 μB) counts as induced, and not as a spin. Spin–orbit coupling is left out, and the functional describes the f moments of Pu badly, so what follows may be far from the truth.", "The chief couplings in meV, each with the first atom's number of such neighbours: Pu–Pu +4.24 (2 at 4.20 Å), −0.40 (2 at 4.20 Å), +1.10 (4 at 5.94 Å), −0.19 (2 at 8.66 Å), +0.10 (4 at 9.39 Å), −0.06 (4 at 9.39 Å).", "All of one atom's couplings add up to: Pu +11.7 meV. The model fades them out between 7 and 14 Å, and each sum is of the faded ones, though the chief couplings are given whole. Pairs that the crystal's symmetry relates have different couplings in this order, which no Heisenberg model on a rigid lattice would give. One cause may be that the order strains the cell, so that the pairs' lengths differ from those listed by up to 0.04 Å. The couplings are therefore averaged, and then add up to: Pu +11.7 meV.", "Cooled in UppASD, the model ends in another collinear order, 0.34 meV per spin below this order. That gain is 5.5% of the cooled state's energy. In that state the Pu–Pu pairs at 8.66 Å that are parallel in this order have a mean cosine of −1.00, and the Pu–Pu pairs at 10.50 Å that are parallel in this order have a mean cosine of −1.00. That is for the averaged couplings. With those that were calculated, a small turn lowers this order's energy.", "In a classical Monte Carlo (UppASD) the cooled state orders at 31 K, against 48 K in mean field. That state isn't the collinear order that was calculated. The Curie–Weiss temperature is +45 K for these classical spins.", "In our tests this response put near neighbours' couplings up to about 4 meV too far in favour of the order that it started from. With couplings as weak as these, that can decide whether the order is stable, and raise its temperature and its magnons' energies and speeds.", "The remaining notes are on the crystal's structure and ground state.", "The ground state's moments on plutonium are the spins alone, without the orbital moments that spin–orbit coupling brings. The real moments on plutonium, and their order, may be quite different, or they may vanish.", "The magnetic order is undecided, since an order that lay near or below parallel spins in rougher runs has no final run on this structure.", "The gap depends on the magnetic order: on the k-points of the final runs in r²SCAN, an order with opposed spins at +3.4 meV per Pu has a gap about 0.3 eV wider than the given order's.", "A distortion to a lower symmetry strains the crystal by up to 0.7% and shifts atoms by up to 0.04 Å, which is averaged out in the structure that is given."]}, "run_times": {"this_property": ["r²SCAN single point (16 atoms, 60 k-points, spin-polarised, light settings): 2.6 min on 4 vCPUs (Intel Xeon).", "r²SCAN single point with exchange couplings (16 atoms, 96 k-points, spin-polarised): 12 min on 16 vCPUs (Intel Xeon).", "UppASD, classical Heisenberg Monte Carlo temperature scan with the model's ground state (2 spins and 78 couplings per cell, supercells of some thousands of spins): 23 s on 16 vCPUs (Intel Xeon).", "Together these used 3.4 vCPU-hours."]}}